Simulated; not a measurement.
{"formula": "LaSb3O9", "space_group": "Cmcm", "property": "Mössbauer parameters", "of": {"nucleus": "121Sb"}, "method": {"name": "r²SCAN", "program": "dft", "known_error": "In our tests its isomer shifts missed 16 measured ones by 0.5 mm/s on average, and its quadrupole couplings missed 83 measured ones of various elements, three of them Sb's, by 10% in the median."}, "notes": ["The parameters are for atoms at rest. Velocities are for the γ ray of 37.13 keV. The coupling is eQVzz, for the ground level's tabulated quadrupole moment Q of −543 mb (Stone, IAEA, INDC(NDS)-0833, 2021). A site's number counts its element's sites in the structure's order.", "The isomer shift is against InSb, from the density at the nucleus by a straight line that is fitted to the measured shifts of 16 sites. In our tests that line put InSb itself at +0.47 mm/s, and not at zero. How well it ranks similar crystals hasn't been tested.", "Spin–orbit coupling is left out, which can move the gradients at and beside Sb. In our tests it moved some heavy elements' by next to nothing, and Bi's in Bi₂Se₃ by over half.", "Where the asymmetry is near 1, the signs and Vzz's axis say little.", "The remaining notes are on the crystal's structure and ground state.", "The gap in r²SCAN is typically 20 to 30% too narrow, by our tests."], "structure": {"cell": {"a": 6.556, "b": 8.894, "c": 11.816}, "sites": [["La", "4c", 0, 0.2552, 0.25], ["Sb", "4a", 0, 0, 0], ["Sb", "8f", 0, 0.3783, 0.5917], ["O", "4c", 0, 0.5607, 0.25], ["O", "8f", 0, 0.1638, 0.6151], ["O", "8f", 0, 0.3961, 0.074], ["O", "16h", 0.196, 0.112, 0.0984]], "relaxed_in": "r²SCAN", "starting_structure": "a measured one from the Crystallography Open Database"}, "values": {"sites": {"Sb1": {"isomer_shift_mm_per_s": 8.24, "quadrupole_coupling_mm_per_s": 1.37, "Vzz_1e21_V_per_m2": -3.13, "asymmetry": 0.93, "Vzz_axis": "at 39° to its shortest bond (to O)"}, "Sb2": {"isomer_shift_mm_per_s": 8.5, "quadrupole_coupling_mm_per_s": -1.76, "Vzz_1e21_V_per_m2": 4.01, "asymmetry": 0.9, "Vzz_axis": "along a (towards a neighbouring O)"}}, "mean_isomer_shift_mm_per_s": 8.41}, "ground_state": {"method": "r²SCAN", "program": "dft", "energy_above_hull_meV_per_atom": 0, "magnetic_order": "none"}, "notes_on_the_results": {"notes": ["By Löwdin's projections, Sb1's valence shell holds 0.99 s and 1.74 p electrons, of which the p orbital along the axis of Vzz holds 0.59 electrons, and the two across it 0.57 each on average; Sb2's valence shell holds 0.96 s and 1.75 p electrons, of which the p orbital along the axis of Vzz holds 0.60 electrons, and the two across it 0.58 each on average. These counts move charge from anions to cations, so they compare only between sites with like neighbours, and to about 0.03 electron. In our tests an imbalance of under 0.2 electron followed the gradient poorly. In a few test crystals an s electron was worth about −19 mm/s of shift, and a p electron +1.", "The remaining notes are on the crystal's structure and ground state.", "The crystal's relaxation began in space group P2_1/m with 26 atoms in the primitive cell, and ended within 0.03 Å of the higher symmetry of space group Cmcm."]}, "run_times": {"this_property": ["r²SCAN single point with electric field gradients (26 atoms, 120 k-points): 12 s on 16 vCPUs (AMD EPYC).", "r²SCAN single point (26 atoms, 120 k-points): 12 s on 16 vCPUs (AMD EPYC).", "Together these used 6.4 vCPU-minutes."]}}